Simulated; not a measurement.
{"formula": "HfCo2", "space_group": "Fd-3m", "property": "relaxed structure and ground state", "method": {"name": "r²SCAN+D3", "program": "dft", "in_general": "The crystal is relaxed with density functional theory in a plane-wave PAW code, using r²SCAN+D3, with spin. That is r²SCAN, a meta-GGA functional, with the D3(BJ) correction for dispersion forces. DFT starts from a learned potential's guess (PET-MAD or PET-OMat) where that lies near the starting structure, and from the starting structure too where the guess goes far. A few collinear magnetic orders are tried wherever a moment survives, and the relaxation keeps the starting symmetry unless such an order lowers it. All this is at 0 K, for perfectly ordered crystals, without zero-point energy, spin–orbit coupling or a Hubbard U. D3 adds an attraction between pairs of atoms, whose strength goes by their elements and their numbers of neighbours. It is used with Becke–Johnson damping and without its three-body term. D4 has one, but its pair terms differ too, since they depend on charges and have other fitted numbers. In the binding between layers, chains or molecules, that difference outweighed the triples in about half of 38 crystals that we compared. For some elements the pairs' strength can change abruptly with the number of neighbours, which put steps of up to 75 meV per atom in the energies of their measured crystals as we scaled the cells. Such steps turned up with Cr, Mn, Fe, Co, Ni, Ge, Mo, Tc, Ru, Pd, In, Sn, W, Re, Tl and Pb, though seldom with some of them.", "caveats": ["In our tests, without D3, r²SCAN made most magnetic metals' net moments too large, a few by over half. A weak moment can be several times too large, and even a large one may not be real.", "r²SCAN puts the magnetic metals Cr, Fe and Co too low in energy beside many of their compounds, so one that has been made can seem unstable, most of all where that element is among its competing phases. In our tests, the formation energies of CoSb, Co₂P, Zr₂Co, HfCo₂, FeGe, FeSi and Cr₃Si lay about 0.1 to 0.2 eV per atom above measured ones, but those of Pt's alloys with Cr or Fe (CrPt₃, FePt, FePt₃ and Fe₃Pt) lay about as far below."]}, "notes": ["r²SCAN puts the magnetic metals Cr, Fe and Co too low in energy beside many of their compounds, so one that has been made can seem unstable, most of all where that element is among its competing phases. In our tests, the formation energies of CoSb, Co₂P, Zr₂Co, HfCo₂, FeGe, FeSi and Cr₃Si lay about 0.1 to 0.2 eV per atom above measured ones, but those of Pt's alloys with Cr or Fe (CrPt₃, FePt, FePt₃ and Fe₃Pt) lay about as far below.", "In our tests, without D3, r²SCAN made most magnetic metals' net moments too large, a few by over half. A weak moment can be several times too large, and even a large one may not be real.", "The dispersion term of r²SCAN+D3 can change abruptly with an atom's number of neighbours. As we scaled measured crystals' cells, this put steps of up to 15 meV per atom in the energies of some with Co. We didn't check this crystal or its elements' references for such a step. One could make its cell and energy wrong."], "values": {"volume_Å3_per_atom": 13.45, "density_g_per_cm3": 12.2, "formation_energy_eV_per_atom": -0.287, "band_gap_eV": 0.0, "magnetic_order": "ferromagnetic", "net_spin_moment_μB_per_formula_unit": 2.02, "largest_atomic_spin_moment_μB": 1.32}, "structure": {"origin_choice": 2, "cell": {"a": 6.859}, "sites": [["Hf", "8a", 0.125, 0.125, 0.125], ["Co", "16d", 0.5, 0.5, 0.5]], "relaxed_in": "r²SCAN+D3", "starting_structure": "a measured one from the Crystallography Open Database", "before_relaxation": {"space_group": "Fd-3m", "origin_choice": 2, "cell": {"a": 6.898}, "sites": [["Hf", "8a", 0.125, 0.125, 0.125], ["Co", "16d", 0.5, 0.5, 0.5]]}}, "measured": ["Measured at an unlisted temperature: a = 6.898 Å (Buschow et al., Journal of the Less-Common Metals 59, 61, 1978; COD 1524140). The relaxed volume is 1.7% smaller."], "notes_on_the_results": {"notes": ["Relaxed HfCo₂: space group Fd-3m, 6 atoms in the primitive cell, 13.45 Å³ per atom, 12.20 g/cm³", "Neighbours: Hf has 12 Co at 2.84 Å and 4 Hf at 2.97 Å. Co has 6 Co at 2.43 Å and 6 Hf at 2.84 Å [icosahedron].", "Formation energy: −0.287 eV per atom, from hcp Hf (space group P6_3/mmc) and ferromagnetic fcc Co (space group Fm-3m; r²SCAN+D3 puts this form 24 meV per atom lower than hcp Co).", "Magnetism: ferromagnetic, with a net moment of 2.02 μB per formula unit (μ₀M = 0.584 T). The moments within atomic spheres, whose radii are about 0.4 of each atom's shortest bond and so grow with it, are Hf −0.26, Co 1.32 μB. The opposed moments on Hf are too small to count in the order's name, and over 0.5 μB they would make it ferrimagnetic.", "This is the lowest state found from six collinear starts. On the structure relaxed from parallel spins, rougher runs with fewer k-points give the states these energies in meV per Co, by the share of Co–Co pairs that are opposed: parallel, 0; 1/4 at 2.43 Å and half at 4.20 Å, +74; 1/3 at 2.43 Å and 2/3 at 4.20 Å, +106; 2/3 at 2.43 Å and 2/3 at 4.20 Å (1.0 μB on Co), +124. With each relaxed and with the full k-points, the best other state lies 68 meV per Co higher. The list leaves out further states, from +125 up.", "Band gap (r²SCAN+D3): none, so it is a metal. The density of states at the Fermi level, averaged over about 0.1 eV, is 0.42 per eV per atom. Its spin polarisation is 12%, in favour of the majority spin."]}, "run_times": {"this_calculation": ["r²SCAN+D3 single point, 10 runs: from 6 s (6 atoms, 5×5×5 k-mesh, spin-polarised) to 38 s (12 atoms, 256 k-points, spin-polarised, light settings) on 4 vCPUs (AMD EPYC), summing to 3.2 min.", "r²SCAN+D3 single point (12 atoms, 578 k-points, spin-polarised): 36 s on 16 vCPUs (Intel Xeon).", "r²SCAN+D3 relaxation (6 atoms, 8×8×8 k-mesh, spin-polarised, 5 steps): 11 s on 4 vCPUs (AMD EPYC).", "r²SCAN+D3 relaxation, 2 runs (spin-polarised): 12 s (6 atoms, 8×8×8 k-mesh, 7 steps) and 60 s (12 atoms, 256 k-points, 9 steps) on 16 vCPUs.", "r²SCAN+D3 single point with band energies (6 atoms, 10×10×10 k-mesh, bands at 108 k-points, spin-polarised): 17 s on 4 vCPUs (AMD EPYC).", "s-dftd3, D3 dispersion energies at several volumes (6 atoms): 1 s on 4 vCPUs (AMD EPYC).", "Together these used 44 vCPU-minutes."]}}